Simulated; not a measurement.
{"formula": "TiVFe2", "space_group": "Fm-3m", "property": "magnetocrystalline anisotropy and orbital moments", "method": {"name": "r²SCAN with spin–orbit coupling, by second variation with a local stand-in for r²SCAN's exchange–correlation kernel in the spins' response", "program": "dft", "known_error": "We haven't tested its orbital moments against measurements."}, "notes": ["In the calculated order, spins are opposed in all of the Fe–V pairs at 2.57 Å and in none of the Fe–Fe pairs at 2.97 Å. The real crystal's pattern can be another.", "Orbital moments are means over a site's atoms, within atomic spheres, in second variation, and positive where parallel to the atom's spin.", "The finest k-mesh has 729 points, with 42 empty bands and a smearing of 0.1 eV.", "The remaining notes are on the crystal's structure and ground state.", "r²SCAN puts the magnetic metals Cr, Fe and Co too low in energy beside many of their compounds, so one that has been made can seem unstable, most of all where that element is among its competing phases.", "r²SCAN can give a metal moments that are too large, or that the real one lacks, and can choose the wrong order."], "structure": {"cell": {"a": 5.946}, "sites": [["Ti", "4a", 0, 0, 0], ["V", "4b", 0.5, 0.5, 0.5], ["Fe", "8c", 0.25, 0.25, 0.25]], "relaxed_in": "r²SCAN", "starting_structure": "a calculated one from the Alexandria database"}, "values": {"anisotropy_constant_MJ_per_m3": null, "spin_magnetisation_T": 0.29, "orbital_moments_μB": {"spins along a": {"Ti": -0.019, "V": -0.028, "Fe": 0.037}}}, "ground_state": {"method": "r²SCAN", "program": "dft", "energy_above_hull_meV_per_atom": 36, "magnetic_order": "ferrimagnetic"}, "notes_on_the_results": {"notes": ["Spin–orbit coupling is added to the collinear state by second variation. In r²SCAN the spin moments within atomic spheres are Ti −0.80, V −1.54, Fe 2.24 μB.", "The crystal and its order are cubic, so to second order in the coupling no direction is favoured. The fourth-order constant that is left isn't calculated. In a metal it is usually some hundredths of a MJ/m³, but can be much more where an atom has a large orbital moment."]}, "run_times": {"this_property": ["r²SCAN single point with force-theorem magnetic anisotropy (4 atoms, 9×9×9 k-mesh, spin-polarised): 17 s on 4 vCPUs (AMD EPYC)."]}}